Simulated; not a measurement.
{"formula": "Rb2CaH4", "space_group": "I4/mmm", "property": "orbital make-up of the electronic states", "method": {"name": "r²SCAN, with Löwdin's projections of the states", "program": "our DFT code", "known_error": "In our tests on 61 crystals, our DFT code and VASP agreed within 0.05 eV on a centre and 1 point on a share nine times in ten, but another choice of orbitals often changes a share by 10 to 60% of itself, and typically moves a centre by 0.1 eV, or by 0.3 for an early metal's d and 0.7 for a metal's p."}, "notes": ["Our DFT code projects the states on free atoms' orbitals, made orthogonal by Löwdin's method, and our own script averages over energy, so counts and shares are approximate.", "A shell's centre is the mean energy of the middle 80% of its filled states, over all its element's atoms, and its marks are the means around their 10% and 90% points. Its count includes its share of the bonds, so a formally empty shell has one too.", "Energies are from the valence-band top, and states are counted down to −12 eV, or −17 for Rb 4p. A shell may have gaps between its marks, so its centre is a mean and needn't be a level. Weight in a distant band can pull a mark far out, and the centre too.", "The shares of the highest filled and the lowest empty state are means over any states that are degenerate with them. Those within 0.3 eV can differ, since a flatter band nearby can outweigh that state.", "The empty d shell of Ca is projected on for the shares, and not for the counts.", "The d shell of Ca is wide enough to take in part of the neighbours' states, so its weight in the filled states can be too high.", "These states are calculated without spin–orbit coupling, which would split Rb 4p.", "The remaining notes are on the crystal's structure and ground state.", "The gap in r²SCAN is typically 20 to 30% too narrow, by our tests."], "caution": "Some of these results are doubtful; see the notes after them.", "structure": {"cell": {"a": 4.481, "c": 14.778}, "sites": [["Rb", "4e", 0, 0, 0.3524], ["Ca", "2a", 0, 0, 0], ["H", "4c", 0, 0.5, 0], ["H", "4e", 0, 0, 0.1558]], "relaxed_in": "r²SCAN", "starting_structure": "a measured one, of the deuterated compound, from the Crystallography Open Database"}, "values": {"filled_shells": {"Rb 4p": {"electrons_per_atom": 6.0, "centre_eV": -10.1, "lower_mark_eV": -10.2, "upper_mark_eV": -10.0}, "H 1s": {"electrons_per_atom": 1.6, "centre_eV": -0.58, "lower_mark_eV": -1.7, "upper_mark_eV": -0.2}}, "shares_within_0.3_eV_of_the_valence_band_top_percent": {"H 1s": 85, "Ca 3d": 6, "the rest": 8}, "shares_within_0.3_eV_of_the_conduction_band_bottom_percent": {"Ca 3d": 56, "H 1s": 2, "the rest": 42}, "shares_of_the_highest_filled_state_percent": {"H 1s": 94, "the rest": 6}, "shares_of_the_lowest_empty_state_percent": {"Ca 3d": 51, "H 1s": 1, "the rest": 48}}, "ground_state": {"method": "r²SCAN", "program": "our DFT code", "energy_above_hull_meV_per_atom": 4, "magnetic_order": "none"}, "notes_on_the_results": {"notes": ["The highest energy at which Rb 4p holds most of the states is −9.94 eV, and the next band begins 7.20 eV above that.", "The rest of the states lies in shells that aren't named, such as most elements' outer s, or in no orbital, as between the atoms. At the conduction-band bottom it is so large that the named shells are a poor description. Most metals' empty p shells aren't projected on, so their neighbours' counts and shares take in part of that weight."]}, "run_times": {"this_property": ["Our DFT code, r²SCAN single point with density of states, 2 runs (7 atoms, 6×6×6 k-mesh, 13×13×13 k-mesh for the density of states): 6 s each on 16 vCPUs (AMD EPYC).", "Of these, the runs added for the analysis of the shells (methods run: r²SCAN) used 96 vCPU-seconds.", "Of these, the runs added for the analysis of the band edges (methods run: r²SCAN) used 96 vCPU-seconds.", "A calculation may also rest on runs that weren't added for it."]}}